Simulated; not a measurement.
{"formula": "K3AlP2", "space_group": "P-1", "property": "point defect", "of": {"defect": "K vacancy", "site": ["K", "2i", 0.326, 0.6217, 0.482]}, "method": {"name": "r²SCAN+rVV10 supercell at one k-point, searched from several starting structures in PBEsol, corrected for its size, and set against HSE06's band edges", "program": "VASP 6.6.1, with our DFT code for the band edges and the permittivity, and pydefect 0.10.1 for the correction"}, "notes": ["Only the nearest neighbours are listed, so longer bonds may be left out."], "caution": "Some of these results are doubtful; see the notes after them.", "structure": {"cell": {"a": 8.789, "b": 11.744, "c": 15.141, "alpha": 72.58, "beta": 73.25, "gamma": 71.86}, "sites": [["K", "2i", 0.0134, 0.3792, 0.0851], ["K", "2i", 0.0092, 0.425, 0.6597], ["K", "2i", 0.0367, 0.0813, 0.2432], ["K", "2i", 0.1552, 0.0842, 0.807], ["K", "2i", 0.1785, 0.9197, 0.4719], ["K", "2i", 0.2809, 0.2485, 0.8818], ["K", "2i", 0.31, 0.7624, 0.1821], ["K", "2i", 0.3222, 0.398, 0.194], ["K", "2i", 0.326, 0.6217, 0.482], ["K", "2i", 0.3371, 0.573, 0.7448], ["K", "2i", 0.4642, 0.9004, 0.6504], ["K", "2i", 0.4796, 0.1075, 0.0874], ["Al", "2i", 0.0927, 0.8574, 0.9912], ["Al", "2i", 0.1399, 0.2669, 0.4462], ["Al", "2i", 0.3434, 0.6114, 0.9904], ["Al", "2i", 0.3491, 0.2213, 0.5748], ["P", "2i", 0.0126, 0.7072, 0.6568], ["P", "2i", 0.0911, 0.6615, 0.1056], ["P", "2i", 0.1363, 0.1286, 0.5918], ["P", "2i", 0.1722, 0.0128, 0.0377], ["P", "2i", 0.2805, 0.7803, 0.8576], ["P", "2i", 0.3422, 0.3688, 0.4307], ["P", "2i", 0.406, 0.4092, 0.9604], ["P", "2i", 0.4954, 0.828, 0.318]], "relaxed_in": "r²SCAN+rVV10", "starting_structure": "a measured one from the Crystallography Open Database"}, "values": {"host_band_gap_eV": 1.41, "stable_charges": [0, -1], "further_charges_may_be_stable": true, "transition_levels": [{"charges": "0/-1", "above_valence_band_eV": null, "below_conduction_band_eV": null}], "formation_energy_with_fermi_level_at_valence_band_top_eV": {"0": null, "-1": 1.18}, "formation_energy_with_fermi_level_in_mid_gap_eV": 0.48, "growth_for_these_energies": {"favours_the_defect": "most", "chemical_potentials_from_elements_at_0_K_eV": {"K": -0.3}, "in_equilibrium_with": ["solid K₃Al₂P₃ (structure by analogy)", "solid K₅P₄ (structure by analogy)"]}, "opposite_growth": {"chemical_potentials_from_elements_at_0_K_eV": {"K": 0.0}, "in_equilibrium_with": ["elemental K"], "adds_to_formation_energy_eV": 0.3}}, "ground_state": {"method": "r²SCAN+rVV10", "program": "our DFT code", "energy_above_hull_meV_per_atom": 0, "magnetic_order": "none"}, "notes_on_the_results": {"notes": ["Charges from +1 to −1 were calculated, in a supercell of 96 atoms whose images lie 12.3 Å apart. There, at one mean-value k-point, away from Γ, VASP relaxed twelve defect structures with PBEsol, and then, with r²SCAN+rVV10, the best at each charge that the defect held. A relaxation stops, often at its first step in the second functional, once it is predicted to gain under 4 meV more in the first or 8 meV in the second, and that gain is counted. One that runs out of steps may have up to 50 meV left. The size correction (after Kumagai and Oba) uses a static permittivity of 8.7 to 13.0 by axis. Of three sites it is on the one that is lowest at a charge of −1, by 0.32 and 0.74 eV in PBEsol. Its other charges were started only there, and on another site its levels may differ. Of the twelve sites that K has, only three were calculated.", "Aligned by the mean electrostatic potential, HSE06's valence-band top lies 0.29 eV below r²SCAN+rVV10's, and its conduction-band bottom 0.11 eV above r²SCAN+rVV10's, whose gap is 1.01 eV with the supercell's settings. Unless it is said below, a deep level stays put while those edges move, so its depth changes by that edge's shift.", "The level (0/−1) isn't settled: at a charge of 0, the search for a trapped hole found only one that has at most a quarter of its orbital on any one atom, and whose depth this method can't give. Such a carrier can still be a small polaron that one atom shares with its neighbours. By r²SCAN or r²SCAN+rVV10, with the self-interaction taken out, most that we examined had over two thirds of their orbital on seven atoms. It isn't known whether the defect can turn positive.", "At a charge of −1, one K atom nearby moves 1.1 Å, to lie between two empty sites, and then has 3 P at 3.17 to 3.45 Å, 2 Al at 3.48 to 3.63 Å and 1 K at 3.82 Å, while one other K atom moves 0.6 Å towards the site.", "These further numbers aren't settled. At a charge of 0 the search for a trapped hole found one that is bound by 0.40 eV, but only 20% of it lies on its leading atom. The distortion that traps the hole costs 0.24 eV, so that its light would peak at 0.77 eV.", "These numbers aren't settled, and are only for information. With the Fermi level at the valence-band top, the formation energy came out at 0.95 eV or less at a charge of 0. A bound isn't a run's energy, but that of the next charge with a weakly bound carrier added.", "With the Fermi level less than 0.23 eV below the conduction-band bottom its energy is below zero, so it would form until it had pushed the Fermi level back.", "The remaining notes are on the crystal's structure and ground state.", "An estimate puts this formula's other structure higher. It rests on a stored DFT result in our DFT code's r²SCAN, shifted by a fit to the scale of our DFT code's r²SCAN+rVV10. Only the shift depends on a structure that a learned potential relaxed.", "At its size, the gap in r²SCAN+rVV10 is typically 20 to 40% too narrow, by our tests, and can be under half the real one."], "on_the_method": {"known_error": "This sort of defect wasn't checked systematically, but donors' levels deeper than 0.1 eV were 0.4 eV from measured ones on average, and anion vacancies' 0.6 eV; formation energies were 0.5 eV off for Schottky and Frenkel pairs, nearly all in halides, and a like calculation of neutral oxygen vacancies was 0.8 eV off."}}, "run_times": {"this_property": ["Our DFT code, r²SCAN single point, 2 runs (48 atoms): 13 s (8 k-points) and 27 s (32 k-points) on 16 vCPUs (AMD EPYC).", "Our DFT code, r²SCAN single point with band energies, 3 runs (48 atoms): from 16 s (8 k-points, bands at 7 k-points) to 35 s (8 k-points, bands at 40 k-points) on 16 vCPUs, summing to 72 s.", "Our DFT code, HSE06 single point (48 atoms, 4 k-points): 3.8 min on 32 vCPUs (Intel Xeon).", "Our DFT code, r²SCAN DFPT Γ-point phonons, permittivity and Born charges with their ground state (48 atoms, 18 k-points, further k-points of its own for the field's response): 13 min on 16 vCPUs (Intel Xeon).", "pydefect, finite-size charge corrections, 16 runs: 2 to 4 s each on 4 vCPUs, summing to 42 s.", "Its runs, timed or not, include those on the perfect crystal, and any on an element, but not those behind its hull of competing phases."]}}